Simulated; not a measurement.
{"what": "Decomposition of SiI3CH3 in the gas", "formula": "SiCH3I3", "about": "The first step by which one uncharged molecule falls into two, in the gas, which competes with atomic layer deposition. Routes of several steps, chains of radicals, reactions between molecules and those on surfaces weren't searched, and any of them can be far faster. The molecule is a precursor, a co-reactant or a possible by-product of a cycle that deposits a conductor, and may never have been made. Formulas show which atoms are joined, and no multiple bonds.", "method": {"program": "The DFT code, in Gaussian basis sets, with all electrons and scalar relativity (X2C), but for the values that are marked as in plane waves.", "search": "The learned potential OrbMol-v2 searched each species' shapes, conformers and spins. It also ranked the breaking of every bond outside a ring, and the usual eliminations, in which an atom or group moves through a ring of up to six to another that then leaves. It sought the saddles of up to six with low products. DFT followed the loss of each ligand from a metal, and what the potential found likeliest of the rest. Retro-ene steps, those that break two bonds of a ring, and most within one alkyl group weren't searched.", "structures": "The lowest few forms of each low spin, and the saddles, were relaxed in PBE0-D3(BJ), which also gave the harmonic vibrations. That used x2c-TZVPPall on C and H, and the energies' basis on other atoms.", "energies": "Single points on those structures, each with a search for lower electronic states, in x2c-TZVPPall (quadruple zeta from K on) with added diffuse functions, and with no counterpoise correction. Open shells are unrestricted, and so is a singlet where that lowers it. Each species has the spin that is lowest in ωB97M-V, which is the main method, and a saddle has the molecule's. ωB97M(2) is a double hybrid, which can fail badly for a partly filled d shell.", "CCSD(T)": "On restricted Hartree–Fock orbitals, in x2c-TZVPPall, plus MP2's change on going to x2c-QZVPPall with added diffuse functions. Hf to Hg instead have cc-pwCVTZ-PP and cc-pwCVQZ-PP, with core potentials. The valence is correlated, with any shells just under it. It isn't extrapolated to a complete basis.", "plane_waves": "Four functionals that are used on metals' surfaces are shown for comparison, and enter no rate. They are PAW single points on the same structures and spins, with 10 Å or more between periodic images, and cutoffs centred on 510 or 570 eV. RPBE has no dispersion, and optB88-vdW is close kin to rev-vdW-DF2, so their agreement shows little.", "thermal_terms": "An ideal gas of rigid rotors with unscaled harmonic vibrations, in one conformer. The entropy of modes under about 100 cm⁻¹ is damped by Grimme's formula. All the methods share these terms, and the spin–orbit shift.", "charges_and_bond_orders": "Intrinsic charges come from the DFT code's own form of intrinsic atomic orbitals, and bond orders are Wiberg–Mayer indices in similar orbitals.", "rates": "A channel with a saddle has transition-state theory's rate, with no tunnelling. One without is a rough ceiling, as no path was calculated: the equilibrium constant, times the rate at which its products would rejoin at every collision of hard spheres 5 Å across. That ceiling and kT/h cap every channel. A barrier to rejoining, a change of spin or the need to line up can make the real rate lower by powers of ten. Each is then slowed to 100 Pa of N2 by Lindemann and Hinshelwood's formula, with strong collisions and harmonic states. They're forward rates alone, and an error of 10 kJ/mol changes one 8-fold at 300 °C. The shared entropies' error can be tenfold too, and isn't in the spread."}, "check_against_measurements": "On 36 measured main-group bond enthalpies (nearly all to H, halogens or alkyls, and none of them to Ga or In), ωB97M-V is off by a mean of 10 kJ/mol (3.1%), and passes the marks that were set beforehand. Against 5 measured rates of silanes' and aluminium alkyls' eliminations at high pressure, the rates were off by a mean factor of 18.1 in ωB97M-V, 19.8 in PBE0-D3(BJ) and 86.0 in r²SCAN-D4. As free-energy barriers, in ωB97M-V, 8 differences between them of over 0.2 eV (0.68 on average) were 29% off, and 100% had the right sign. So ωB97M-V missed our pass mark (tenfold, with differences under 50% off and 85% right in sign). No transition metal's rate was checked, nor the slowing at low pressure.", "searched": {"starts_of_the_molecule": 16, "channels_ranked_by_the_learned_potential": 6, "saddles_sought": 1, "saddles_that_it_found": 1}, "channels": [{"reaction": "SiI3CH3 → SiI2CH3 + I", "how": "a covalent bond breaks", "products_less_the_molecule": {"enthalpy_at_298_K_kJ_per_mol": {"ωB97M-V": 288.8, "PBE0-D3(BJ)": 287.3, "r²SCAN-D4": 277.7, "ωB97M(2)": 299.3, "CCSD(T)": 294.4}, "agreement": "They agree on its sign, and span 22 kJ/mol, or 7% of ωB97M-V's.", "the_same_in_plane_waves": {"rev-vdW-DF2": 277.3, "r²SCAN+rVV10": 280.6, "optB88-vdW": 274.3, "RPBE": 247.2}, "spin–orbit_shift_within_those_kJ_per_mol (self-consistent two-component PBE0's)": -31.7, "PBE0-D3(BJ)_entropy_at_298_K_and_1_bar_J_per_mol_K": 150}, "ceiling_on_the_forward_rate_at_300_°C": {"log10_per_s_in_100_Pa_of_N2": {"ωB97M-V": -8.8, "PBE0-D3(BJ)": -8.7, "r²SCAN-D4": -7.8, "ωB97M(2)": -9.8, "CCSD(T)": -9.3}, "in_ωB97M-V": {"at_high_pressure": {"log10_per_s": -8.8, "Arrhenius_energy_kJ_per_mol": 289, "log10_of_the_prefactor_per_s": 17.5}, "log10_of_the_share_of_10_Pa_of_this_reactant_that_this_step_alone_would_split_at_equilibrium": -7.2}}}, {"reaction": "SiI3CH3 → CH3 + SiI3", "how": "a covalent bond breaks", "products_less_the_molecule": {"enthalpy_at_298_K_kJ_per_mol": {"ωB97M-V": 360.9, "PBE0-D3(BJ)": 340.1, "r²SCAN-D4": 320.2, "ωB97M(2)": 362.8, "CCSD(T)": 354.2}, "agreement": "They agree on its sign, and span 43 kJ/mol, or 12% of ωB97M-V's.", "the_same_in_plane_waves": {"rev-vdW-DF2": 326.8, "r²SCAN+rVV10": 322.3, "optB88-vdW": 321.9, "RPBE": 295.2}, "spin–orbit_shift_within_those_kJ_per_mol (self-consistent two-component PBE0's)": -2.2, "PBE0-D3(BJ)_entropy_at_298_K_and_1_bar_J_per_mol_K": 166}, "ceiling_on_the_forward_rate_at_300_°C": {"log10_per_s_in_100_Pa_of_N2": {"ωB97M-V": -14.3, "PBE0-D3(BJ)": -12.4, "r²SCAN-D4": -10.6, "ωB97M(2)": -14.4, "CCSD(T)": -13.6}, "in_ωB97M-V": {"at_high_pressure": {"log10_per_s": -14.2, "Arrhenius_energy_kJ_per_mol": 359, "log10_of_the_prefactor_per_s": 18.5}, "log10_of_the_share_of_10_Pa_of_this_reactant_that_this_step_alone_would_split_at_equilibrium": -10.1}}}], "these_channels_together": {"conditions": "10 Pa of the vapour in 100 Pa of N2. In ωB97M-V at 300 °C the fastest is SiI3CH3 → SiI2CH3 + I, which has only a ceiling. It's for single molecules, with no oligomer counted.", "fastest_of_them_at_300_°C": "the same in every method", "log10_of_the_ceiling_on_the_forward_rate_per_s": {"100 °C": {"ωB97M-V": -22.9, "PBE0-D3(BJ)": -22.7, "r²SCAN-D4": -21.4, "ωB97M(2)": -24.4, "CCSD(T)": -23.7}, "200 °C": {"ωB97M-V": -14.4, "PBE0-D3(BJ)": -14.2, "r²SCAN-D4": -13.1, "ωB97M(2)": -15.5, "CCSD(T)": -15.0}, "300 °C": {"ωB97M-V": -8.8, "PBE0-D3(BJ)": -8.7, "r²SCAN-D4": -7.8, "ωB97M(2)": -9.8, "CCSD(T)": -9.3}, "400 °C": {"ωB97M-V": -5.0, "PBE0-D3(BJ)": -4.9, "r²SCAN-D4": -4.2, "ωB97M(2)": -5.8, "CCSD(T)": -5.4}}, "spread_across_methods_in_powers_of_ten": {"100 °C": 3.0, "200 °C": 2.4, "300 °C": 1.9, "400 °C": 1.6}, "°C_at_which_the_ceiling_on_the_forward_rate_reaches_0.01_per_s": {"ωB97M-V": 515, "PBE0-D3(BJ)": 510, "r²SCAN-D4": 485, "ωB97M(2)": 545, "CCSD(T)": 530}, "°C_at_which_SiI3CH3 → SiI2CH3 + I_alone_would_split_1%_of_10_Pa_of_its_reactant_at_equilibrium": {"ωB97M-V": 670, "PBE0-D3(BJ)": 665, "r²SCAN-D4": 630, "ωB97M(2)": 700, "CCSD(T)": 685}}, "species": [{"species": "SiI3CH3", "spin_in_ωB97M-V": "singlet", "in_PBE0-D3(BJ)": {"bond_lengths_Å": {"C–H": [1.09], "Si–C": [1.85], "Si–I": [2.44]}, "dipole_moment_D": 1.56, "highest_filled_level_eV": -7.51, "orbital_gap_eV": 5.65, "zero_point_energy_kJ_per_mol": 105.6, "entropy_at_298_K_J_per_mol_K": 404, "atoms_Å": "C 0.000 0.000 0.000; H 0.743 -0.379 -0.704; H -1.000 -0.232 -0.370; H 0.109 1.081 0.094; Si 0.250 -0.795 1.656; I 0.029 -3.215 1.451; I -1.421 0.033 3.227; I 2.476 -0.261 2.496"}}, {"species": "SiI2CH3", "spin_in_ωB97M-V": "doublet", "in_PBE0-D3(BJ)": {"bond_lengths_Å": {"C–H": [1.09], "Si–C": [1.87], "Si–I": [2.45]}, "atoms_Å": "C 0.000 0.000 0.000; H 0.976 0.286 0.395; H -0.504 -0.655 0.713; H 0.139 -0.536 -0.941; Si -1.036 1.531 -0.289; I -3.235 0.868 -1.143; I 0.118 3.002 -1.873"}}, {"species": "I", "spin_in_ωB97M-V": "doublet"}, {"species": "CH3", "spin_in_ωB97M-V": "doublet", "in_PBE0-D3(BJ)": {"bond_lengths_Å": {"C–H": [1.08]}, "atoms_Å": "C 0.000 0.000 0.000; H 0.208 0.568 0.894; H -0.318 -1.029 0.076; H 0.110 0.460 -0.970"}}, {"species": "SiI3", "spin_in_ωB97M-V": "doublet", "in_PBE0-D3(BJ)": {"bond_lengths_Å": {"Si–I": [2.44]}, "atoms_Å": "I 0.000 0.000 0.000; Si -1.176 -0.958 -1.918; I -1.330 -3.389 -1.709; I -3.401 0.029 -2.149"}}], "relaxed_again_in_plane_waves": {"method": "From the same search, relaxed in rev-vdW-DF2 with the spin held, and with vibrations by finite differences. Its entropy is harmonic, at 1 bar, with softer modes raised to 50 cm⁻¹.", "species": [{"species": "SiI3CH3", "in_rev-vdW-DF2": {"spin": "singlet", "entropy_at_298_K_J_per_mol_K": 414, "wavenumbers_cm⁻¹_(imaginary_as_negative)": "68 68 108 154 154 180 240 378 378 699 786 786 1231 1395 1395 2949 3039 3040"}}]}, "run_times": ["search over shapes, conformers and spins, with the learned potential OrbMol-v2, 4 runs (4 to 8 atoms): 10 to 32 s each on 4 vCPUs (AMD EPYC, Intel Xeon).", "rev-vdW-DF2 relaxations and vibrations in plane waves, in the DFT code (8 atoms): 824 s on 8 vCPUs (AMD EPYC).", "single points in four functionals in plane waves, in the DFT code, 6 runs (1 to 8 atoms): 67 to 297 s each on 8 vCPUs (AMD EPYC).", "PBE0-D3(BJ) relaxations and vibrations, in the DFT code (8 atoms): 295 s on 8 vCPUs (AMD EPYC).", "single points in four functionals, with PBE0's charges and bond orders, in the DFT code (8 atoms): 82 s on 8 vCPUs (AMD EPYC).", "survey of the ways to fall apart, with the learned potential OrbMol-v2 (8 atoms): 23 s on 4 vCPUs (Intel Xeon).", "PBE0 single points without and with spin–orbit coupling, in the DFT code, 5 runs (1 to 8 atoms): 3 to 49 s each on 4 vCPUs (AMD EPYC).", "CCSD(T) in a triple-zeta basis, and MP2 in a quadruple-zeta one, in the DFT code, 3 runs (4 to 8 atoms): 69 to 112 s each on 16 vCPUs (AMD EPYC).", "PBE0-D3(BJ) relaxations and vibrations, in the DFT code, 4 runs (1 to 7 atoms): 8 to 694 s each on 4 vCPUs (AMD EPYC).", "single points in four functionals, with PBE0's charges and bond orders, in the DFT code, 4 runs (1 to 7 atoms): 8 to 99 s each on 4 vCPUs (AMD EPYC).", "CCSD(T) in a triple-zeta basis, and MP2 in a quadruple-zeta one, in the DFT code, 2 runs (1 to 4 atoms): 4 to 5 s each on 4 vCPUs (AMD EPYC).", "search for a saddle point, with the learned potential OrbMol-v2 (8 atoms): 68 s on 4 vCPUs (AMD EPYC)."]}